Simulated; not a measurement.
{"formula": "AgCd2AlO4", "space_group": "I-42m", "property": "point defect", "of": {"defect": "In on Cd's site"}, "method": {"name": "HSE06 supercell at one k-point, with the atoms held where r²SCAN left them after a search in PBEsol, and corrected for its size", "program": "VASP 6.6.1, with our DFT code for the band gap and the permittivities, and pydefect 0.10.1 for the correction"}, "notes": ["Charges from +1 to −1 were calculated, in a supercell of 64 atoms whose images lie 10.2 Å apart. There, at one mean-value k-point, away from Γ, VASP relaxed ten defect structures with PBEsol, and then, with r²SCAN, the best at each charge that the defect held. A relaxation stops, often at its first step in the second functional, once it is predicted to gain under 4 meV more in the first or 8 meV in the second, and that gain is counted. One that runs out of steps may have up to 50 meV left. The size correction (after Kumagai and Oba) uses a static permittivity of 9.7 to 19.1 by axis.", "Only the nearest neighbours are listed, so longer bonds may be left out.", "A shallow level's depth isn't the hybrid's own, since the model takes its mass and permittivity from the study in r²SCAN.", "The remaining notes are on the crystal's structure and ground state.", "r²SCAN puts Cu's and Ag's filled d levels too high, so such a compound's gap is typically 0.8 to 1.5 eV too narrow, and can close."], "caution": "Some of these results are doubtful; see the notes after them.", "values": {"host_band_gap_eV": 1.36, "stable_charges": [1, 0], "transition_levels": [{"charges": "+1/0", "above_valence_band_eV": 1.34, "below_conduction_band_eV": 0.02, "kind": "shallow donor"}]}, "structure": {"cell": {"a": 5.116, "c": 8.756}, "sites": [["Ag", "2a", 0, 0, 0], ["Cd", "4d", 0, 0.5, 0.25], ["Al", "2b", 0, 0, 0.5], ["O", "8i", 0.2011, 0.2011, 0.3854]], "relaxed_in": "r²SCAN", "starting_structure": "a calculated one from the Alexandria database"}, "ground_state": {"method": "r²SCAN", "program": "our DFT code", "energy_above_hull_meV_per_atom": 93, "magnetic_order": "none"}, "notes_on_the_results": {"notes": ["VASP then ran HSE06 on two of the defect's structures and on the perfect cell, with the atoms held. Those are the states that were stable in r²SCAN or might become so, and the hybrid hasn't tested any other charge. The valence-band top is the perfect cell's highest level, moved by r²SCAN's step from its k-point to the true top, and the gap of 1.4 eV is HSE06's by our DFT code.", "As the Fermi level rises through the gap, the defect's charge goes from +1 to 0. (+1/0) is shallow: no deeper state of its electron was found, and a hydrogen-like model with a calculated band mass of 0.24 free-electron masses binds it by roughly 0.022 eV. No negative state was found to be stable in the gap.", "Counting from the valence-band top, the study from r²SCAN's energies, in the same gap, has (+1/0) shallow, about 0.022 eV from the conduction-band bottom by a hydrogen-like model.", "At a charge of +1, it has 4 O at 2.07 Å, where Cd had 4 O at 2.19 Å.", "In HSE06 some of the charge is in a band at a charge of 0, so that state is left out.", "At a charge of −1 the extra electrons spread widely from each of the search's usual starting structures that settled in PBEsol, whose conduction band lies too low. So four distorted starting structures were relaxed again at a k-point where that band lies 0.90 eV higher. None gave a settled structure with those electrons localised in the gap. A DX centre isn't ruled out.", "These further numbers aren't settled. A state at a charge of 0 isn't counted, since some of the charge is in a band. If it is counted, then by HSE06's own states, at +1 and 0, (+1/0) lies 0.62 eV inside the conduction band. The energy of so spread an electron depends on the cell. At its one k-point, the perfect crystal's lowest empty level lies 0.80 eV above the conduction-band bottom, and the electron gains up to 0.14 eV by exchange with itself."], "on_the_method": {"known_error": "Twenty donors' levels were 0.13 eV from measured ones on average, but the eight deeper than 0.1 eV were 0.3 off and the worst 1.2."}}, "run_times": {"this_property": ["Our DFT code, r²SCAN single point (8 atoms, 75 k-points): 6 s on 4 vCPUs (AMD EPYC).", "Our DFT code, HSE06 single point with band energies (8 atoms, 147 k-points, bands at 2 k-points): 8.9 min on 16 vCPUs (AMD EPYC).", "Our DFT code, r²SCAN single point with band energies (8 atoms, 6×6×6 k-mesh, bands at 4 k-points): 7 s on 4 vCPUs (AMD EPYC).", "Our DFT code, r²SCAN DFPT Γ-point phonons, permittivity and Born charges with their ground state (8 atoms, 300 k-points, 9×9×9 k-mesh for the density and further k-points of its own for the field's response): 67 s on 16 vCPUs (AMD EPYC).", "Our DFT code, r²SCAN DFPT Γ-point phonons with their ground state (8 atoms, 12×12×12 k-mesh): 79 s on 16 vCPUs (AMD EPYC).", "pydefect, finite-size charge corrections, 10 runs: 2 s each on 4 vCPUs (AMD EPYC), summing to 20 s.", "Its runs, timed or not, include those on the perfect crystal, and the semilocal search for the defect's structures."]}}